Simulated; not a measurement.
{"formula": "W", "space_group": "Im-3m", "property": "dilute substitutional solute", "of": {"solute": "Al"}, "method": {"name": "r²SCAN supercell, relaxed in a fixed cell and corrected for its strain", "program": "dft", "known_error": "In pure non-magnetic metals, plain r²SCAN missed 22 measured heats of solution by 0.13 eV on average and up to 0.5, 32 changes of volume by 0.6 Å³ and up to 3.8, with transition metals' the worst, and 18 bindings with a vacancy by 0.07 eV and up to 0.2, and all three heats at saturation were 0.3 to 0.7 eV too high."}, "notes": ["One atom of Al took the place of one of W in a supercell of 54 atoms that repeats every 9.5 Å, and the atoms were relaxed in the fixed cell.", "No site between the atoms was calculated. Each relaxation kept its starting symmetry, so a lower form with less would have been missed. Zero-point motion and the entropy of vibrations are left out.", "The values leave out spin–orbit coupling."], "structure": {"cell": {"a": 3.169}, "sites": [["W", "2a", 0, 0, 0]], "relaxed_in": "r²SCAN", "starting_structure": "a measured one from the Crystallography Open Database"}, "values": {"replaces": "W", "heat_of_solution_from_its_element_eV": 0.01, "heat_of_solution_at_saturation_eV": 0.33, "change_of_volume_Å3_per_solute_atom": -1.5, "strongest_binding_with_a_neighbouring_vacancy_eV": 0.21}, "ground_state": {"method": "r²SCAN", "program": "dft", "energy_above_hull_meV_per_atom": 0, "magnetic_order": "none"}, "notes_on_the_results": {"notes": ["Its heat of solution is 0.01 eV, counted from fcc Al (space group Fm-3m). At saturation the heat is 0.33 eV, with a chemical potential, counted from the element at 0 K, of −0.32 eV for Al, in equilibrium with solid W₃Al (structure by analogy). That heat depends on how stable solid W₃Al really is, for which only a predicted structure was used. The higher that is, the less dissolves.", "Relaxing moves the nearest atoms: 14 W by under 0.01 Å on average. By the cell's stress and the host's bulk modulus, each atom of Al would shrink the crystal by 1.5 Å³, or 9% of a mean atom's volume. No moment was put on the solute.", "Its binding energy with a vacancy of W at 2.74 Å is 0.21 eV, so they attract. There the Al moves 0.16 Å towards the empty site. With other neighbours it is −0.31 eV for W at 3.17 Å. Each is counted from the solute and the vacancy in cells of their own, with every cell corrected for its strain."]}, "run_times": {"this_property": ["Choice of a supercell: 3 s on 16 vCPUs (Intel Xeon).", "r²SCAN single point, 3 runs (1 atom, 24×24×24 k-mesh): 5 s each on 4 vCPUs (AMD EPYC), summing to 15 s.", "r²SCAN single point, 8 runs: from 25 s (54 atoms, 3×3×3 k-mesh, spin-polarised) to 2.5 min (53 atoms, 256 k-points) on 16 vCPUs (AMD EPYC), summing to 8.9 min.", "r²SCAN relaxation in a fixed cell, 8 runs (3×3×3 k-mesh): from 15 s (54 atoms, 4 steps) to 48 s (53 atoms, 6 steps) on 16 vCPUs (AMD EPYC), summing to 3.7 min.", "Together these used 3.4 vCPU-hours.", "Its runs, timed or not, include those on the perfect crystal, but not any shared ones behind its elements' energies and its competing phases."]}}